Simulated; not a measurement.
{"formula": "NbNi7Pt4", "space_group": "P-1", "property": "electric field gradients and quadrupole couplings", "method": {"name": "r²SCAN", "program": "our DFT code", "known_error": "These runs use our DFT code's usual PAW data, as the ground state did."}, "notes": ["The gradients are for atoms at rest. Vzz is the tensor's principal value of largest size. A coupling is the size of eQVzz/h, for the isotope's tabulated quadrupole moment Q (Stone, IAEA, INDC(NDS)-0833, 2021). A site's number counts its element's sites in the structure's order.", "Spin–orbit coupling is left out, which can move the gradients at and beside Pt. In our tests it moved some heavy elements' by next to nothing, and Bi's in Bi₂Se₃ by over half.", "The gradients are those of the magnetic state, whose order, uneven filling of the orbitals or slight distortion can give a site a gradient or an asymmetry that the structure's symmetry forbids. Where it makes a site's atoms differ, the largest is given. An NQR line leaves out the hyperfine field of that order, which would split it.", "The remaining notes are on the crystal's structure and ground state.", "r²SCAN can give a metal moments that are too large, or that the real one lacks, and can choose the wrong order."], "caution": "Some of these results are doubtful; see the notes after them.", "structure": {"cell": {"a": 5.234, "b": 5.833, "c": 5.885, "alpha": 73.23, "beta": 78.5, "gamma": 63.95}, "sites": [["Nb", "1a", 0, 0, 0], ["Ni", "1d", 0.5, 0, 0], ["Ni", "2i", 0.0934, 0.1619, 0.3273], ["Ni", "2i", 0.258, 0.4974, 0.0017], ["Ni", "2i", 0.3363, 0.675, 0.32], ["Pt", "2i", 0.1593, 0.3467, 0.6821], ["Pt", "2i", 0.4138, 0.8224, 0.6688]], "relaxed_in": "r²SCAN", "starting_structure": "a calculated one from the Alexandria database"}, "values": {"sites": {"Nb": {"Vzz_1e21_V_per_m2": 5.5, "asymmetry": 0.95, "isotope": "93Nb", "quadrupole_coupling_size_MHz": 42.6, "highest_NQR_line_MHz": 6.55}, "Ni1": {"Vzz_1e21_V_per_m2": -2.33, "asymmetry": 0.22, "isotope": "61Ni", "quadrupole_coupling_size_MHz": 9.13, "highest_NQR_line_MHz": 4.6}, "Ni2": {"Vzz_1e21_V_per_m2": -1.97, "asymmetry": 0.23, "isotope": "61Ni", "quadrupole_coupling_size_MHz": 7.7, "highest_NQR_line_MHz": 3.88}, "Ni3": {"Vzz_1e21_V_per_m2": 2.47, "asymmetry": 0.78, "isotope": "61Ni", "quadrupole_coupling_size_MHz": 9.68, "highest_NQR_line_MHz": 5.31}, "Ni4": {"Vzz_1e21_V_per_m2": 1.6, "asymmetry": 0.71, "isotope": "61Ni", "quadrupole_coupling_size_MHz": 6.27, "highest_NQR_line_MHz": 3.39}, "Pt1": {"Vzz_1e21_V_per_m2": 8.76, "asymmetry": 0.28, "Vzz_axis": "at 74° to its shortest bond (to Ni)"}, "Pt2": {"Vzz_1e21_V_per_m2": 3.29, "asymmetry": 0.74, "Vzz_axis": "along its bonds to Nb and Pt"}}}, "ground_state": {"method": "r²SCAN", "program": "our DFT code", "energy_above_hull_meV_per_atom": 84, "magnetic_order": "ferromagnetic"}, "notes_on_the_results": {"notes": ["By Löwdin's projections in our DFT code, Pt1's d orbitals hold 9.01 electrons, and dxy + dx²−y² − (dxz + dyz)/2 − dz² is +0.03, with z along the axis of Vzz; Pt2's d orbitals hold 9.01 electrons, and dxy + dx²−y² − (dxz + dyz)/2 − dz² is +0.05, with z along the axis of Vzz. These counts move charge from anions to cations, so they compare only between sites with like neighbours, and to about 0.03 electron. A positive imbalance makes Vzz more positive, but uneven p orbitals, which aren't counted, often outweigh it.", "The gradient at Pt1 and Pt2 is what is left of large parts that cancel.", "The gradient at Ni1, Ni2, Ni3 and Ni4 is less sure than the known error says. In our repeats of gradients over 0.3 × 10²¹ V/m² that passed our other checks, our DFT code's and VASP's sizes differed by over a quarter at 17 of 48 sites of Ni, against 4% of the sites of most other elements.", "At Nb, Ni1, Ni2, Ni3 and Ni4, a coarser mesh of k-points may change the gradient by up to a quarter, or by 0.04 × 10²¹ V/m² where it is small.", "We haven't compared a gradient at Pt1 and Pt2 with measurement, so the known error doesn't cover it.", "Where the asymmetry is near 1, Vzz's sign and axis say little."]}, "run_times": {"this_property": ["Our DFT code, r²SCAN single point with electric field gradients (12 atoms, 1,320 k-points, spin-polarised): 2.7 min on 16 vCPUs (AMD EPYC).", "Our DFT code, r²SCAN single point with electric field gradients on a coarser k-mesh as a check (12 atoms, 693 k-points, spin-polarised): 3.8 min on 16 vCPUs (Intel Xeon).", "Our DFT code, r²SCAN single point (12 atoms, 648 k-points, spin-polarised): 5.5 min on 16 vCPUs (Intel Xeon).", "Together these used 3.2 vCPU-hours."]}}